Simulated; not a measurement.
{"formula": "MnCo2GaC", "space_group": "P4/mmm", "property": "relaxed structure and formation energy", "method": {"name": "r²SCAN", "program": "dft", "known_error": "On magnetic metals in our tests, it missed measured formation enthalpies by 0.08 eV per atom and volumes by 2% on average. Its competing phases and elements may have used any of our builds. Put on one zero, their energies agreed within 0.13 meV per atom in nine of ten, but about one magnetic run in fifty ended in another state."}, "notes": ["A learned potential took the relaxation's first steps, and DFT finished it. No distortion of lower symmetry was looked for, except any that an order of spins or orbitals brings, so the crystal may be unstable against one.", "The hull is built from a list of measured and predicted phases of these elements, in the same method. Most of those were relaxed by a learned potential and then loosely by DFT, which in a few left the potential's cell as it was.", "In our tests the cohesive energies of 22 transition metals missed by 0.4 eV per atom on average, and a compound carries its elements' errors in proportion.", "The states at the Fermi level are averaged over about 0.1 eV.", "Our list of phases has no other structure of this formula, so none was compared.", "r²SCAN puts the magnetic metals Cr, Fe and Co too low in energy beside many of their compounds, so one that has been made can seem unstable, most of all where that element is among its competing phases. In our tests, the formation energies of CoSb, Co₂P, Zr₂Co, HfCo₂, FeGe, FeSi and Cr₃Si lay about 0.1 to 0.2 eV per atom above measured ones, but those of Pt's alloys with Cr or Fe (CrPt₃, FePt, FePt₃ and Fe₃Pt) lay about as far below.", "r²SCAN can give a metal moments that are too large, or that the real one lacks, and can choose the wrong order."], "caution": "Some of these results are doubtful; see the notes after them.", "values": {"formation_energy_eV_per_atom": -0.019, "energy_above_hull_meV_per_atom": 160, "cohesive_energy_eV_per_atom": 4.65, "band_gap_eV": 0.0, "states_at_fermi_level_per_eV_per_atom": 0.41, "unenhanced_sommerfeld_coefficient_mJ_per_K2_per_mol_of_atoms": 0.97, "density_g_per_cm3": 7.63, "volume_Å3_per_atom": 11.08, "magnetic_order": "antiferromagnetic", "kind_of_order_is_decided_in_this_method": true, "net_moment_μB_per_formula_unit": 0.0, "dimensions_of_bonding": 3, "is_polar": false, "nearest_neighbours_Å": {"Co–C": 1.9, "Mn–C": 1.92, "Mn–Ga": 2.68}, "neighbours": {"Mn": "2 C at 1.92 Å (180° apart), 4 Ga at 2.68 Å and 8 Co at 2.70 Å", "Co": "2 C at 1.90 Å (180° apart), 4 Co at 2.68 Å, 4 Mn at 2.70 Å and 4 Ga at 2.70 Å", "Ga": "4 Mn at 2.68 Å and 8 Co at 2.70 Å [cuboctahedron]", "C": "4 Co at 1.90 Å and 2 Mn at 1.92 Å [CCo₄Mn₂ octahedron]"}, "shortest_distances_of_other_pairs_Å": {"Mn–Mn": 3.8, "Ga–Ga": 3.8}, "lowest_mixture_of_other_formulas": [{"formula": "Mn4Co11Ga5", "space_group": "R-3m", "share_of_atoms": 0.667, "formation_energy_eV_per_atom": -0.213, "structure_is_by_analogy": true}, {"formula": "C", "share_of_atoms": 0.2}, {"formula": "Mn2CoGa", "space_group": "Cmcm", "share_of_atoms": 0.133, "formation_energy_eV_per_atom": -0.277, "structure_is_from": "our own calculations"}], "energy_above_that_mixture_meV_per_atom": 160}, "structure": {"cell": {"a": 3.795, "c": 3.848}, "sites": [["Mn", "1a", 0, 0, 0], ["Co", "2e", 0, 0.5, 0.5], ["Ga", "1c", 0.5, 0.5, 0], ["C", "1b", 0, 0, 0.5]], "relaxed_in": "r²SCAN", "before_relaxation": {"source": "a calculated one from the Alexandria database", "space_group": "P4/mmm", "cell": {"a": 3.771, "c": 3.776}, "sites": [["Mn", "1a", 0, 0, 0], ["Co", "2e", 0, 0.5, 0.5], ["Ga", "1c", 0.5, 0.5, 0], ["C", "1b", 0, 0, 0.5]]}}, "notes_on_the_results": {"notes": ["The formation energy is relative to antiferromagnetic δ-Mn (lower in r²SCAN than its usual form), ferromagnetic fcc Co (lower in r²SCAN than its usual form), α-Ga and graphite.", "In its magnetic order, a distortion strains the crystal by up to 2.3%, which is averaged out in the structure that is given."]}, "run_times": {"relaxation_and_ground_state": ["The learned potential PET-OMat, first guess at the structure, which DFT may not use (5 atoms): 8 s on 4 vCPUs (Intel Xeon).", "r²SCAN single point, 18 runs: from 7 s (5 atoms, 768 k-points, light settings) to 93 s (10 atoms, 384 k-points, spin-polarised, light settings) on 4 vCPUs (Intel Xeon), summing to 6.4 min.", "r²SCAN single point, 5 runs (10 atoms, spin-polarised): from 6 s (432 k-points, light settings) to 13 s (800 k-points) on 16 vCPUs, summing to 50 s.", "r²SCAN relaxation (5 atoms, 686 k-points, spin-polarised, 6 steps): 24 s on 4 vCPUs (Intel Xeon).", "r²SCAN relaxation, 2 runs (spin-polarised): 7 s (5 atoms, 1,568 k-points, 4 steps) and 28 s (10 atoms, 7×7×7 k-mesh, 7 steps) on 16 vCPUs.", "r²SCAN single point (10 atoms, 384 k-points, spin-polarised, light settings): 42 s on 4 vCPUs (Intel Xeon).", "r²SCAN single point with band energies (10 atoms, 800 k-points, bands at 531 k-points, spin-polarised): 21 s on 16 vCPUs (AMD EPYC).", "Together these used 59 vCPU-minutes."]}}